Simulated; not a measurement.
{"formula": "C3H9AlCl3P", "space_group": "P2_1/m", "property": "spin–orbit splittings at the band edges", "method": {"name": "r²SCAN with spin–orbit coupling", "program": "dft", "known_error": "In our tests on 11 semiconductors with no atom heavier than tellurium, r²SCAN's split-off energies were typically 5% under the measured ones (in Carrier and Wei, arXiv:cond-mat/0403409), while its gaps are usually too narrow, and its spin splittings have had only one test against measurement (Sakano et al., arXiv:1205.3005)."}, "notes": ["The bands, and so the gap, were made self-consistent with spin–orbit coupling, with no atom moved.", "The crystal has an inversion, which with time reversal keeps every level twofold, so no band's spins are split.", "Coordinates of k are in the reciprocal axes of the conventional cell.", "The remaining notes are on the crystal's structure and ground state.", "In a crystal of molecules, the gap in r²SCAN+rVV10 was typically 35 to 45% narrower than by G₀W₀ in our tests."], "structure": {"cell": {"a": 6.304, "b": 10.091, "c": 7.616, "beta": 113.31}, "sites": [["Al", "2e", 0.0873, 0.25, 0.0733], ["C", "2e", 0.7654, 0.25, 0.5761], ["C", "4f", 0.2011, 0.1072, 0.7021], ["P", "2e", 0.0599, 0.25, 0.7505], ["H", "2e", 0.7622, 0.25, 0.4318], ["H", "4f", 0.1201, 0.0167, 0.7237], ["H", "4f", 0.1905, 0.1114, 0.5555], ["H", "4f", 0.3236, 0.662, 0.405], ["H", "4f", 0.3819, 0.1066, 0.8013], ["Cl", "2e", 0.7485, 0.25, 0.0738], ["Cl", "4f", 0.2736, 0.0757, 0.2086]], "relaxed_in": "r²SCAN+rVV10", "starting_structure": "a calculated one from the Materials Project"}, "values": {"r²SCAN_gap_without_the_coupling_eV": 6.01, "r²SCAN_gap_with_the_coupling_eV": 6.0, "valence_top_at": "near k = (0, 0.33, 0.5)", "conduction_bottom_at": "near k = (0.37, 0, −0.02)", "valence_spin_splitting_meV": 0, "valence_spin_splitting_coefficient_α_eV_Å": 0, "conduction_spin_splitting_meV": 0, "conduction_spin_splitting_coefficient_α_eV_Å": 0}, "ground_state": {"method": "r²SCAN+rVV10", "program": "dft", "energy_above_hull_meV_per_atom": 0, "magnetic_order": "none"}, "notes_on_the_results": {"notes": ["Without the coupling, neither edge is a threefold level that lies clear of the other bands, so no split-off energy is given."]}, "run_times": {"this_property": ["r²SCAN single point (34 atoms, 24 k-points): 11 s on 4 vCPUs (AMD EPYC).", "r²SCAN single point (34 atoms, 108 k-points): 10 s on 16 vCPUs (AMD EPYC).", "r²SCAN single point with band energies, 3 runs (34 atoms, 24 k-points): from 6 s (bands at 11 k-points) to 18 s (bands at 73 k-points) on 16 vCPUs, summing to 36 s.", "r²SCAN+SOC single point with band energies (34 atoms, 24 k-points, with a search for the band edges over many further k-points): 13 s on 16 vCPUs (AMD EPYC).", "Together these used 16 vCPU-minutes."]}}